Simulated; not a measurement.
{"formula": "Tl2SmDyS4", "space_group": "P2/m", "property": "Bader charges", "method": {"name": "r²SCAN+rVV10, with Bader's analysis of the density", "program": "our DFT code", "known_error": "In our tests on ten compounds of lanthanides with 4f in the core, our DFT code's charge on the lanthanide was 0.03 to 0.08 e higher than VASP's, and no other element's differed by more."}, "notes": ["A Bader charge is not an oxidation state: in a salt it's usually smaller, and in an alloy it also counts how the atoms share the space.", "Our own script averages the atoms' charges, and gives any maximum of the density on a bond between two like atoms of a non-metal or metalloid to those atoms.", "The values leave out spin–orbit coupling.", "The remaining notes are on the crystal's structure and ground state.", "Sm and Dy are calculated as trivalent, with their 4f electrons held in the core, so those moments and levels are left out. Their PAW files are pslibrary's, regenerated with an added f projector that was set by agreement with VASP.", "Sm's empty 4f level may really lie below the conduction band, and narrow the gap.", "The gap in r²SCAN+rVV10 is typically 20 to 30% too narrow, by our tests.", "With spin–orbit coupling a gap in r²SCAN+rVV10 is usually too narrow, so it needn't be nearer the real one than the gap without.", "The ground state's values with spin–orbit coupling are our DFT code's without it, plus the changes that VASP finds in r²SCAN, since our DFT code can't add it with our PAW files that hold 4f electrons in the core."], "caution": "The crystal's structure or ground state is in some doubt; see the notes after the results.", "values": {"mean_charges_e": {"Tl": 0.61, "Sm": 1.93, "Dy": 1.95, "S": -1.28}, "mean_basin_volumes_Å3": {"Tl": 29.6, "Sm": 17.6, "Dy": 15.8, "S": 29.3}}, "structure": {"cell": {"a": 6.986, "b": 4.032, "c": 7.805, "beta": 107.35}, "sites": [["Tl", "1a", 0, 0, 0], ["Tl", "1e", 0.5, 0.5, 0], ["Sm", "1f", 0, 0.5, 0.5], ["Dy", "1g", 0.5, 0, 0.5], ["S", "2m", 0.2397, 0, 0.7034], ["S", "2n", 0.2714, 0.5, 0.299]], "relaxed_in": "r²SCAN+rVV10", "starting_structure": "a calculated one from the Alexandria database"}, "ground_state": {"method": "r²SCAN+rVV10", "program": "our DFT code", "energy_above_hull_meV_per_atom": 2, "magnetic_order_without_4f_moments": "none"}, "notes_on_the_results": {"notes": ["The remaining notes are on the crystal's structure and ground state.", "The ground state's band edges weren't searched for again with spin–orbit coupling, so its gap with that may be too wide."]}, "run_times": {"this_property": ["Our DFT code, r²SCAN+rVV10 single point with Bader charges (8 atoms, 200 k-points): 36 s on 4 vCPUs (Intel Xeon)."]}}